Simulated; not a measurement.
{"formula": "RbBePO4", "space_group": "Pna2_1", "property": "band gap", "method": {"name": "HSE06, without phonons or spin–orbit coupling, but for the values that name the coupling", "program": "dft"}, "values": {"band_gap_eV": 7.08, "gap_type": "direct", "valence_top_at": "Γ", "conduction_bottom_at": "Γ", "least_direct_gap_eV": 7.08, "band_gap_with_spin_orbit_eV": 7.08}, "structure": {"cell": {"a": 8.603, "b": 8.62, "c": 5.005}, "sites": [["Rb", "4a", 0.0033, 0.2036, 0], ["Be", "4a", 0.1782, 0.4111, 0.4923], ["P", "4a", 0.1851, 0.584, 0.9909], ["O", "4a", 0.0087, 0.5986, 0.9873], ["O", "4a", 0.2435, 0.2403, 0.414], ["O", "4a", 0.2396, 0.4612, 0.7871], ["O", "4a", 0.2418, 0.5359, 0.2706]], "relaxed_in": "r²SCAN", "starting_structure": "a calculated one from the Materials Project"}, "ground_state": {"method": "r²SCAN", "program": "dft", "energy_above_hull_meV_per_atom": 0, "band_gap_eV": 5.96, "magnetic_order": "none"}, "notes_on_the_results": {"notes": ["Spin–orbit coupling doesn't change the gap in r²SCAN on this structure, and so is taken not to change HSE06's."], "on_the_method": {"known_error": "In our tests on 19 crystals other than halides to which it gave over 6 eV, HSE06 missed the measured gap, mostly an edge of absorption, by 0.65 eV on average, and was usually too narrow."}}, "run_times": {"this_property": ["HSE06 single point (28 atoms, 16 k-points): 11 s on 16 vCPUs (AMD EPYC).", "r²SCAN+SOC single point with band energies (28 atoms, 24 k-points, with a search for the band edges over many further k-points): 84 s on 16 vCPUs (AMD EPYC).", "Together these used 25 vCPU-minutes.", "Of these, the runs added for a study of the band edges with spin–orbit coupling (methods run: r²SCAN+SOC) used 22 vCPU-minutes.", "A calculation may also rest on runs that weren't added for it."]}}